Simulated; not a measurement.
{"formula": "CoSb2O3I2", "space_group": "P-1", "property": "magnetic ground state among collinear orders", "method": {"name": "r²SCAN+U+rVV10 (U = 2.3 eV on Co)", "program": "dft", "known_error": "On oxides and halides with a U in our tests, it told rightly whether a magnet has a net moment or is an antiferromagnet in 158 of 184, missed measured ordered moments by 0.3 μB on average, and gave an order to 10 of 11 that really have none. Its competing phases and elements may have used any of our builds. Put on one zero, their energies agreed within 0.13 meV per atom in nine of ten, but about one magnetic run in fifty ended in another state."}, "notes": ["The moments are spins alone, and a site's is that within a sphere whose radius is about 0.4 of its atom's shortest bond.", "A label such as O1 counts that element's sites, in the structure's order.", "The values with spin–orbit coupling rest on a further run, with no atom moved and the spins started along c. All the others leave it out.", "In our tests on oxides, the gap in r²SCAN with a U missed measured ones by 0.5 eV on average, and was about as often too wide as too narrow.", "With spin–orbit coupling a gap in r²SCAN+U+rVV10 is usually too narrow, so it needn't be nearer the real one than the gap without."], "caution": "Some of these results are doubtful; see the notes after them.", "structure": {"cell": {"a": 5.16, "b": 8.42, "c": 8.814, "alpha": 79, "beta": 83.84, "gamma": 89.39}, "sites": [["Co", "2i", 0.0464, 0.2539, 0.4951], ["Sb", "2i", 0.4086, 0.9267, 0.6804], ["Sb", "2i", 0.413, 0.5014, 0.6813], ["O", "2i", 0.2788, 0.443, 0.4824], ["O", "2i", 0.2789, 0.7289, 0.6083], ["O", "2i", 0.2806, 0.0678, 0.4817], ["I", "2i", 0.1555, 0.8115, 0.2076], ["I", "2i", 0.2425, 0.3257, 0.1277]], "relaxed_in": "r²SCAN+U+rVV10 (U = 2.3 eV on Co)", "starting_structure": "a calculated one from the Open Quantum Materials Database"}, "values": {"magnetic_order": "antiferromagnetic", "kind_of_order_is_decided_in_this_method": true, "net_moment_μB_per_formula_unit": 0.0, "site_moments_μB": {"Co": [2.51, -2.51], "O1": [0.04, -0.04], "O3": [0.04, -0.04], "I1": [0.03, -0.03]}, "with_spin_orbit": {"sizes_of_spin_moments_μB": {"Co": 2.5}}, "without_it_on_the_same_k_points": {"sizes_of_spin_moments_μB": {"Co": 2.5}}, "list_of_orders": [{"order": "spins opposed in none of the Co–Co pairs at 4.18 Å, none at 4.29 Å, all at 5.16 Å and none at 8.81 Å", "energy_meV_per_magnetic_atom": -3.4}, {"order": "spins opposed in all of the Co–Co pairs at 4.18 Å, all at 4.29 Å, none at 5.16 Å and all at 8.81 Å", "energy_meV_per_magnetic_atom": -3.2}, {"order": "the ground state's order (spins opposed in all of the Co–Co pairs at 4.18 Å, all at 4.29 Å, none at 5.16 Å and none at 8.81 Å)", "energy_meV_per_magnetic_atom": -3.2}, {"order": "spins opposed in none of the Co–Co pairs at 4.18 Å, none at 4.29 Å, all at 5.16 Å and all at 8.81 Å", "energy_meV_per_magnetic_atom": -2.6}, {"order": "parallel spins", "energy_meV_per_magnetic_atom": 0}]}, "ground_state": {"method": "r²SCAN+U+rVV10", "program": "dft", "energy_above_hull_meV_per_atom": 0}, "notes_on_the_results": {"notes": ["By their coarse meshes of k-points, the list's energies can be several meV off.", "The lowest calculated mixture of competing phases rests on the fitted energy of Co, with which that metal's compounds are usually off by 0.1 eV for each of its atoms, and seldom by over 0.3. Alloys and other metal-rich compounds of Co are left out in r²SCAN+U+rVV10, and one of them might lower the mixture.", "Spins are opposed in all of the Co–Co pairs at 4.18 Å and in all at 4.29 Å. The spins form alternating (010) layers, 4.2 Å apart.", "This is the lowest state found from 22 collinear starts. The list's distances and energies, per Co, are from rougher runs with fewer k-points, on the structure relaxed from parallel spins. With the full k-points, and relaxed only where that promised a gain, this state lies 3.2 meV per Co below parallel spins. Relaxing this order promised next to no gain, so its structure is the one to which the parallel start relaxed. The order that is lowest in the list has no final run to set against this one, so the pattern of the opposed spins is in doubt. The list leaves out further states, from −2.3 up.", "The electrons with a U may settle in several states, and this is the lowest that a search found in this cell."]}}